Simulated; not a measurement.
{"formula": "CrFe5", "space_group": "Cmmm", "property": "electric field gradients and quadrupole couplings", "method": {"name": "r²SCAN", "program": "dft", "known_error": "In our tests on 74 crystals, none a known magnet or with a U, 83 quadrupole couplings lay typically 10% from the measured ones, but small ones can be far off, and in four salts with nearly degenerate d orbitals Fe's Mössbauer splittings were mostly 1.6 to 3 times too large."}, "notes": ["The gradients are for atoms at rest. Vzz is the tensor's principal value of largest size. A coupling is the size of eQVzz/h, for the isotope's tabulated quadrupole moment Q (Stone, IAEA, INDC(NDS)-0833, 2021). A site's number counts its element's sites in the structure's order.", "The gradients are those of the magnetic state, whose order, uneven filling of the orbitals or slight distortion can give a site a gradient or an asymmetry that the structure's symmetry forbids. Where it makes a site's atoms differ, the largest is given. An NQR line leaves out the hyperfine field of that order, which would split it.", "The remaining notes are on the crystal's structure and ground state.", "r²SCAN puts the magnetic metals Cr, Fe and Co too low in energy beside many of their compounds, so one that has been made can seem unstable, most of all where that element is among its competing phases.", "r²SCAN can give a metal moments that are too large, or that the real one lacks, and can choose the wrong order."], "caution": "Some of these results are doubtful; see the notes after them.", "values": {"sites": {"Cr": {"Vzz_1e21_V_per_m2": 1.28, "asymmetry": 0.61, "Vzz_axis": "along a", "isotope": "53Cr", "quadrupole_coupling_size_MHz": 4.62, "highest_NQR_line_MHz": 2.45}, "Fe1": {"Vzz_1e21_V_per_m2": -4.69, "asymmetry": 0.89}, "Fe2": {"Vzz_1e21_V_per_m2": -2.71, "asymmetry": 0.67}, "Fe3": {"Vzz_1e21_V_per_m2": -1.59, "asymmetry": 0.34}}}, "structure": {"cell": {"a": 2.904, "b": 12.08, "c": 4.025}, "sites": [["Cr", "2a", 0, 0, 0], ["Fe", "2c", 0.5, 0, 0.5], ["Fe", "4i", 0, 0.3323, 0], ["Fe", "4j", 0, 0.1668, 0.5]], "relaxed_in": "r²SCAN", "starting_structure": "a calculated one from the Alexandria database"}, "ground_state": {"method": "r²SCAN", "program": "dft", "energy_above_hull_meV_per_atom": 68, "magnetic_order": "ferrimagnetic"}, "notes_on_the_results": {"notes": ["By Löwdin's projections, Cr's d orbitals hold 5.14 electrons, and dxy + dx²−y² − (dxz + dyz)/2 − dz² is −0.07, with z along the axis of Vzz. These counts move charge from anions to cations, so they compare only between sites with like neighbours, and to about 0.03 electron. A positive imbalance makes Vzz more positive, but uneven p orbitals, which aren't counted, often outweigh it.", "At Fe1, Fe2 and Fe3, a coarser mesh of k-points may change the gradient by up to a quarter, or by 0.04 × 10²¹ V/m² where it is small.", "Where the asymmetry is near 1, Vzz's sign and axis say little.", "The remaining notes are on the crystal's structure and ground state.", "The crystal's relaxation moved far from the starting structure.", "The crystal's relaxation began in space group Amm2 with 6 atoms in the primitive cell, and ended within 0.03 Å of the higher symmetry of space group Cmmm."]}, "run_times": {"this_property": ["r²SCAN single point with electric field gradients, 2 runs (6 atoms, spin-polarised): 78 s (2,880 k-points) and 1.9 min (6,120 k-points) on 16 vCPUs (Intel Xeon).", "r²SCAN single point (6 atoms, 1,296 k-points, spin-polarised): 3.2 min on 4 vCPUs (Intel Xeon).", "Together these used 63 vCPU-minutes."]}}